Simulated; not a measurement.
{"formula": "Rb4AuHBr2", "space_group": "P2/m", "property": "orbital make-up of the electronic states", "method": {"name": "r²SCAN+rVV10, with Löwdin's projections of the states", "program": "our DFT code", "known_error": "In our tests on 61 crystals, our DFT code and VASP agreed within 0.05 eV on a centre and 1 point on a share nine times in ten, but another choice of orbitals often changes a share by 10 to 60% of itself, and typically moves a centre by 0.1 eV, or by 0.3 for an early metal's d and 0.7 for a metal's p."}, "notes": ["Our DFT code projects the states on free atoms' orbitals, made orthogonal by Löwdin's method, and our own script averages over energy, so counts and shares are approximate.", "A shell's centre is the mean energy of the middle 80% of its filled states, over all its element's atoms, and its marks are the means around their 10% and 90% points. Its count includes its share of the bonds, so a formally empty shell has one too.", "Energies are from the valence-band top, and states are counted down to −12 eV, or −17 for Rb 4p and Br 4p. A shell may have gaps between its marks, so its centre is a mean and needn't be a level. Weight in a distant band can pull a mark far out, and the centre too.", "The shares of the highest filled and the lowest empty state are means over any states that are degenerate with them. Those within 0.3 eV can differ, since a flatter band nearby can outweigh that state.", "These states are calculated without spin–orbit coupling, which would split Au 5d, Br 4p and Rb 4p.", "The remaining notes are on the crystal's structure and ground state.", "In our tests on compounds of Rh, Ir, Pd, Pt or Au with oxygen or a halogen, the gap in r²SCAN+rVV10 was typically 30 to 50% narrower than HSE06's, which may itself be too wide.", "With spin–orbit coupling a gap in r²SCAN+rVV10 is usually too narrow, so it needn't be nearer the real one than the gap without."], "caution": "Some of these results are doubtful; see the notes after them.", "structure": {"cell": {"a": 8.204, "b": 4.713, "c": 8.219, "beta": 109.2}, "sites": [["Rb", "2m", 0.2331, 0, 0.7323], ["Rb", "2n", 0.2407, 0.5, 0.2613], ["Au", "1a", 0, 0, 0], ["H", "1f", 0, 0.5, 0.5], ["Br", "1e", 0.5, 0.5, 0], ["Br", "1g", 0.5, 0, 0.5]], "relaxed_in": "r²SCAN+rVV10", "starting_structure": "a calculated one from the Alexandria database"}, "values": {"filled_shells": {"Rb 4p": {"electrons_per_atom": 6.0, "centre_eV": -10.42, "lower_mark_eV": -10.5, "upper_mark_eV": -10.3}, "Au 5d": {"electrons_per_atom": 10.0, "centre_eV": -1.88, "lower_mark_eV": -2.0, "upper_mark_eV": -1.8}, "H 1s": {"electrons_per_atom": 1.6, "centre_eV": -0.1, "lower_mark_eV": -0.2, "upper_mark_eV": 0.0}, "Br 4p": {"electrons_per_atom": 5.8, "centre_eV": -2.09, "lower_mark_eV": -2.4, "upper_mark_eV": -1.7}}, "shares_within_0.3_eV_of_the_valence_band_top_percent": {"H 1s": 78, "Br 4p": 2, "the rest": 20}, "shares_within_0.3_eV_of_the_conduction_band_bottom_percent": {"Br 4p": 2, "H 1s": 1, "the rest": 97}, "shares_of_the_highest_filled_state_percent": {"H 1s": 88, "Br 4p": 1, "the rest": 11}, "shares_of_the_lowest_empty_state_percent": {"the rest": 100}}, "ground_state": {"method": "r²SCAN+rVV10", "program": "our DFT code", "energy_above_hull_meV_per_atom": 58, "magnetic_order": "none"}, "notes_on_the_results": {"notes": ["The highest energy at which Rb 4p holds most of the states is −10.30 eV, and the next band begins 7.65 eV above that.", "The rest of the states lies in shells that aren't named, such as most elements' outer s, or in no orbital, as between the atoms. At the conduction-band bottom it is so large that the named shells are a poor description. Most metals' empty p shells aren't projected on, so their neighbours' counts and shares take in part of that weight."]}, "run_times": {"this_property": ["Our DFT code, r²SCAN+rVV10 single point with density of states (8 atoms, 96 k-points, 588-point k-mesh for the density of states): 26 s on 16 vCPUs (Intel Xeon)."]}}